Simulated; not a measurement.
{"formula": "SrCO3", "space_group": "Pnma", "property": "point defect", "of": {"defect": "interstitial O"}, "method": {"name": "DD-RSH-CAM supercell at one k-point, with the atoms held where r²SCAN left them after a search in PBEsol, and corrected for its size", "program": "VASP 6.6.1, with our DFT code for the band gap and the permittivities, and pydefect 0.10.1 for the correction"}, "notes": ["Charges from +2 to −2 were calculated, in a supercell of 80 atoms whose images lie 10.3 Å apart. There, at one mean-value k-point, away from Γ, VASP relaxed 16 defect structures with PBEsol, and then, with r²SCAN, the best at each charge that the defect held. A relaxation stops, often at its first step in the second functional, once it is predicted to gain under 4 meV more in the first or 8 meV in the second, and that gain is counted. One that runs out of steps may have up to 50 meV left. The size correction (after Kumagai and Oba) uses a static permittivity of 6.3 to 7.9 by axis.", "Only its likeliest places were calculated, so a lower one may have been missed.", "The remaining notes are on the crystal's structure and ground state.", "The gap in r²SCAN is typically 20 to 30% too narrow, by our tests."], "caution": "Some of these results are doubtful; see the notes after them.", "values": {"stable_charges": null, "transition_levels": null}, "structure": {"cell": {"a": 5.987, "b": 5.114, "c": 8.434}, "sites": [["Sr", "4c", 0.2434, 0.25, 0.0837], ["C", "4c", 0.087, 0.25, 0.7416], ["O", "4c", 0.0963, 0.25, 0.5894], ["O", "8d", 0.0876, 0.0321, 0.8183]], "relaxed_in": "r²SCAN", "starting_structure": "a measured one from the Crystallography Open Database"}, "ground_state": {"method": "r²SCAN", "program": "our DFT code", "energy_above_hull_meV_per_atom": 0, "magnetic_order": "none"}, "notes_on_the_results": {"notes": ["VASP then ran DD-RSH-CAM on five of the defect's structures and on the perfect cell, with the atoms held. Those are the states that were stable in r²SCAN or might become so, and the hybrid hasn't tested any other charge. The valence-band top is the perfect cell's highest level, moved by r²SCAN's step from its k-point to the true top, and the gap of 9.4 eV is DD-RSH-CAM's by our DFT code. DD-RSH-CAM's share of exact exchange falls from 100% at short range to 38% at long range, which is the inverse of the crystal's electronic permittivity, and is half way between at 0.3 Å.", "Its levels in DD-RSH-CAM aren't settled, since not every run finished soundly.", "Counting from the valence-band top, the study from r²SCAN's energies, in HSE06's gap of 6.4 eV, has (+1/0) at 0.81 eV; (0/−1) at 2.77 eV; (−1/−2) at 3.73 eV. That puts (+1/0) 5.63 eV, (0/−1) 3.67 eV and (−1/−2) 2.71 eV below HSE06's conduction-band bottom.", "These further numbers aren't settled. By DD-RSH-CAM's own states, at +1, 0, −1 and −2, (+1/0) lies 2.44 eV above the valence-band top, (0/−1) lies 4.62 eV above the valence-band top and (−1/−2) lies 3.28 eV below the conduction-band bottom."], "on_the_method": {"known_error": "This sort of defect wasn't checked systematically, but donors' levels deeper than 0.1 eV were 0.4 eV from measured ones on average, and anion vacancies' 0.2 eV."}}, "run_times": {"this_property": ["Our DFT code, r²SCAN DFPT permittivity and Born charges with their ground state (20 atoms, 36 k-points, further k-points of its own for the field's response): 14 s on 16 vCPUs (AMD EPYC).", "Our DFT code, RPA@r²SCAN dielectric matrix at one q-point with its ground state (20 atoms, 2 k-points, 1,077 empty bands, 150 eV screening cutoff): 27 s on 16 vCPUs (Intel Xeon).", "Our DFT code, DD-RSH-CAM single point (20 atoms, 24 k-points): 53 s on 16 vCPUs (Intel Xeon).", "Our DFT code, DD-RSH-CAM's screened stand-in single point with band energies (20 atoms, 24 k-points, bands at 1 k-point): 27 s on 16 vCPUs (AMD EPYC).", "Our DFT code, r²SCAN single point (20 atoms, 36 k-points): 4 s on 4 vCPUs (AMD EPYC).", "Our DFT code, HSE06 single point with band energies (20 atoms, 24 k-points, bands at 1 k-point): 35 s on 16 vCPUs (Intel Xeon).", "Our DFT code, r²SCAN single point with band energies (20 atoms, 90 k-points, bands at 4 k-points): 10 s on 4 vCPUs (AMD EPYC).", "Our DFT code, r²SCAN DFPT Γ-point phonons, permittivity and Born charges with their ground state (20 atoms, 36 k-points, further k-points of its own for the field's response): 32 s on 16 vCPUs (AMD EPYC).", "pydefect, finite-size charge corrections, 18 runs: 1 to 4 s each on 4 vCPUs, summing to 41 s.", "Its runs, timed or not, include those on the perfect crystal, and the semilocal search for the defect's structures."]}}